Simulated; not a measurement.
{"formula": "Fe3ZnN", "space_group": "R-3m", "property": "magnetic ground state among collinear orders", "method": {"name": "r²SCAN", "program": "dft", "known_error": "On metals of V to Ni other than oxides and halides in our tests, it told rightly whether a magnet has a net moment or is an antiferromagnet in 82 of 96, made strong magnets' net moments 14% too large on average, and gave moments to 13 of 22 that have no magnetic order. Its competing phases and elements may have used any of our builds. Put on one zero, their energies agreed within 0.13 meV per atom in nine of ten, but about one magnetic run in fifty ended in another state."}, "notes": ["The moments are spins alone, and a site's is that within a sphere whose radius is about 0.4 of its atom's shortest bond.", "Plain r²SCAN's moments in the antiferromagnetic metals that we tested were about right where the measured ones are large, but 1 to 2 μB too high where those are about 2 μB or less. Plain r²SCAN also gives moments, small or large, to many metals that have no magnetic order."], "caution": "Some of these results are doubtful; see the notes after them.", "values": {"magnetic_order": "antiferromagnetic", "kind_of_order_is_decided_in_this_method": false, "net_moment_μB_per_formula_unit": 0.0, "site_moments_μB": {"Fe": [2.38, -2.38]}, "list_of_orders": [{"order": "parallel spins", "energy_meV_per_magnetic_atom": 0}, {"order": "the ground state's order (spins opposed in half of the Fe–Fe pairs at 2.69 Å and all of the bridged Fe–Fe pairs at 3.80 Å)", "energy_meV_per_magnetic_atom": 20}, {"order": "spins opposed in 2/3 of the Fe–Fe pairs at 2.69 Å and none of the bridged Fe–Fe pairs at 3.80 Å", "energy_meV_per_magnetic_atom": 37}]}, "measured": ["Measured on ZnFe3N (Pm-3m): saturation moment per atom 0.9576 μB (5 K, magnetometry)."], "structure": {"cell": {"a": 5.284, "c": 6.896}, "sites": [["Fe", "9d", 0.5, 0, 0.5], ["Zn", "3b", 0, 0, 0.5], ["N", "3a", 0, 0, 0]], "relaxed_in": "r²SCAN", "starting_structure": "a calculated one, made by putting other elements into a structure from the Materials Project or the Crystallography Open Database and relaxing it with the learned potential PET-OMat"}, "ground_state": {"method": "r²SCAN", "program": "dft", "energy_above_hull_meV_per_atom": 17}, "notes_on_the_results": {"notes": ["By their coarse meshes of k-points, the list's energies can be several meV off.", "The crystal's relaxation began in space group Pm-3m with 5 atoms in the primitive cell, and didn't keep that symmetry.", "The magnetic order is undecided, since the lowest states are too close to rank with confidence. One of them has a net moment of 7.1 μB per formula unit, and the values are for another. Spins are parallel out to 2.64 Å, and opposed in all of the Fe–Fe pairs at 2.76 Å and in all at 3.82 Å. The spins form alternating (001) layers, 2.3 Å apart. In the usual cubic axes of the undistorted crystal, they are (111) layers. The pairs that N bridges at over 140° are Fe–N–Fe at 3.82 Å (180°), all opposed.", "This is the lowest state found from 13 collinear starts. The list's distances and energies, per Fe, are from rougher runs with fewer k-points, on the structure relaxed from parallel spins. With the two compared states relaxed and with the full k-points, this state lies 3.3 meV per Fe below parallel spins. The list leaves out further states, from +47 up.", "This order ends lower than in the list, after a relaxation that strains the crystal by up to 4.7%."]}}